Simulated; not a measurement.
{"formula": "Hf3TaC4", "space_group": "R-3m", "property": "surface energy and work function", "of": {"face": "(0 1 -1 2)", "termination": "half a plane of C, with half a plane of Hf at 0.69 Å, half a plane of C at 1.38 Å and HfTa at 2.08 Å beneath it as cut"}, "method": {"name": "r²SCAN on a slab", "program": "dft", "known_error": "In our r²SCAN tests, work functions were 0.2 eV too low on average and up to 0.7 (37 faces of 16 crystals), and five elements' mean surface energies within 21% of measurement; compounds' are untested."}, "notes": ["The surface stress is rough: in our test on one face of a metal, it went from 0.8 to 1.9 N/m with the mesh and the thickness.", "The cut isn't flat, but goes round some atoms.", "The cut breaks 22.9 Hf–C (2.29 to 2.33 Å), 22.9 Hf–Hf (3.25 to 3.27 Å), 11.4 Hf–Ta (3.23 Å), 5.7 Ta–C (2.25 Å) and 5.7 Ta–Ta (3.25 Å) bonds per nm², for the two new faces together.", "The slab is bare and stoichiometric. A learned potential (PET-OMat) chose its cut and starting positions, from which r²SCAN relaxed it. A reconstruction may have been missed, and no other thickness was tried.", "The values leave out spin–orbit coupling."], "structure": {"cell": {"a": 3.245, "c": 31.853}, "sites": [["Hf", "3a", 0, 0, 0], ["Hf", "6c", 0, 0, 0.2493], ["Ta", "3b", 0, 0, 0.5], ["C", "6c", 0, 0, 0.1273], ["C", "6c", 0, 0, 0.3758]], "relaxed_in": "r²SCAN", "starting_structure": "a calculated one, made by putting other elements into a structure from the Materials Project or the Crystallography Open Database and relaxing it with the learned potential PET-OMat", "slab": {"atoms": 32, "thickness_A": 11.1, "surface_cell": {"a": 3.25, "b": 10.78, "gamma": 90.0}}}, "values": {"surface_energy_J_per_m2": 3.38, "work_function_eV": 4.63, "tensile_surface_stress_averaged_over_directions_N_per_m": 0.3, "outer_atoms_move_out_from_slab_middle_A": {"C": -0.22}}, "ground_state": {"method": "r²SCAN", "program": "dft", "energy_above_hull_meV_per_atom": 10, "magnetic_order": "none"}, "notes_on_the_results": {"notes": ["Another cut of this face gives 3.19 J/m².", "The remaining notes are on the crystal's structure and ground state.", "The crystal lies 10 meV per atom above another structure of this formula, one from Alexandria in space group Cmmm."]}, "run_times": {"this_property": ["The learned potential PET-OMat, first guess at the structure, which DFT may not use (8 atoms): 8 s on 4 vCPUs (AMD EPYC).", "The learned potential PET-OMat, screening and relaxations of candidate slabs, 3 runs (at most 112 atoms): from 29 s (1 face) to 1.8 min (14 faces) on 16 vCPUs, summing to 2.9 min.", "r²SCAN relaxation in a fixed cell (40 atoms, 36 k-points, cell with vacuum, 5 steps): 4 s on one H100 GPU.", "r²SCAN single point, 2 runs: 1.7 min (40 atoms, 85 k-points, cell with vacuum) and 5.8 min (8 atoms, 2,465 k-points) on 4 vCPUs (Intel Xeon).", "r²SCAN relaxation in a fixed cell (8 atoms, 144 k-points, cell with vacuum, 5 steps): 32 s on 4 vCPUs (Intel Xeon).", "r²SCAN relaxation in a fixed cell, 4 runs (cell with vacuum): from 34 s (16 atoms, 84 k-points, 5 steps) to 4.5 min (64 atoms, 24 k-points, 6 steps) on 16 vCPUs, summing to 6.3 min.", "r²SCAN single point, 2 runs (8 atoms): 26 s (289 k-points, cell with vacuum) and 88 s (2,023 k-points) on 4 vCPUs (Intel Xeon).", "r²SCAN single point, 7 runs: from 41 s (16 atoms, 170 k-points, cell with vacuum) to 3.0 min (64 atoms, 54 k-points, cell with vacuum) on 16 vCPUs (Intel Xeon), summing to 10 min.", "Together these used 5.9 vCPU-hours and 4 s of an H100.", "These runs were for 6 cuts of its faces together."]}}